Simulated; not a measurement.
{"formula": "NaTaO3", "space_group": "P4/mbm", "property": "spin–orbit splittings at the band edges", "method": {"name": "r²SCAN with spin–orbit coupling", "program": "dft", "known_error": "In our tests on 11 semiconductors with no atom heavier than tellurium, r²SCAN's split-off energies were typically 5% under the measured ones (in Carrier and Wei, arXiv:cond-mat/0403409), while its gaps are usually too narrow, and its spin splittings have had only one test against measurement (Sakano et al., arXiv:1205.3005)."}, "notes": ["The bands, and so the gap, were made self-consistent with spin–orbit coupling, with no atom moved.", "The crystal has an inversion, which with time reversal keeps every level twofold, so no band's spins are split.", "The remaining notes are on the crystal's structure and ground state.", "A real form can lie above another if it is made at high pressure or temperature. DFT can also misrank two forms, as r²SCAN puts rutile above anatase, and hcp Co above bcc.", "The gap in r²SCAN is typically 20 to 30% too narrow, by our tests.", "With spin–orbit coupling a gap in r²SCAN is usually too narrow, so it needn't be nearer the real one than the gap without."], "values": {"r²SCAN_gap_without_the_coupling_eV": 2.83, "r²SCAN_gap_with_the_coupling_eV": 2.68, "valence_top_at": "Z", "conduction_bottom_at": "Γ", "valence_spin_splitting_meV": 0, "valence_spin_splitting_coefficient_α_eV_Å": 0, "conduction_split_off_energy_eV": 0.43, "conduction_spin_splitting_meV": 0, "conduction_spin_splitting_coefficient_α_eV_Å": 0}, "measured": ["Measured on NaTaO3 (perovskite, Pnma): band gap 4.0 eV (powder, diffuse reflectance).", "Measured on NaTaO3 (perovskite, Pnma): band gap 4.0 eV (powder, solid-state synthesis at 850 °C).", "Measured on NaTaO3 (phase not stated): band gap 4.0 eV (powder, NiO-loaded photocatalyst)."], "structure": {"cell": {"a": 5.48, "c": 3.955}, "sites": [["Na", "2c", 0, 0.5, 0.5], ["Ta", "2a", 0, 0, 0], ["O", "2b", 0, 0, 0.5], ["O", "4g", 0.1984, 0.6984, 0]], "relaxed_in": "r²SCAN", "starting_structure": "a measured one from the Crystallography Open Database"}, "ground_state": {"method": "r²SCAN", "program": "dft", "energy_above_hull_meV_per_atom": 8, "magnetic_order": "none"}, "notes_on_the_results": {"notes": ["Without the coupling, the conduction edge at Γ has three levels within 293 meV. With it, the second pair of levels there lies 149 meV higher than the first, and the third 583 meV higher. That fits one threefold level which the crystal field has split, with a split-off energy of 435 meV, though the levels' orbitals weren't examined.", "Without the coupling, the valence edge isn't a threefold level that lies clear of the other bands, so it gets no split-off energy.", "The remaining notes are on the crystal's structure and ground state.", "The crystal lies 8 meV per atom above another structure of this formula, a measured one (COD 2310716) in space group Pnma."]}, "run_times": {"this_property": ["r²SCAN+SOC single point with band energies (10 atoms, 72 k-points, with a search for the band edges over many further k-points): 6 s on 16 vCPUs (AMD EPYC)."]}}